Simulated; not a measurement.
{"formula": "C10H4N2S2", "space_group": "P-1", "property": "spin–orbit splittings at the band edges", "method": {"name": "r²SCAN with spin–orbit coupling", "program": "dft", "known_error": "In our tests on 11 semiconductors with no atom heavier than tellurium, r²SCAN's split-off energies were typically 5% under the measured ones (in Carrier and Wei, arXiv:cond-mat/0403409), while its gaps are usually too narrow, and its spin splittings have had only one test against measurement (Sakano et al., arXiv:1205.3005)."}, "notes": ["The bands, and so the gap, were made self-consistent with spin–orbit coupling, with no atom moved.", "The crystal has an inversion, which with time reversal keeps every level twofold, so no band's spins are split.", "Coordinates of k are in the reciprocal axes of the conventional cell."], "caution": "The crystal's structure or ground state is in some doubt; see the notes after the results.", "values": {"r²SCAN_gap_without_the_coupling_eV": 1.81, "r²SCAN_gap_with_the_coupling_eV": 1.81, "valence_top_at": "Γ", "conduction_bottom_at": "zone-boundary point k = (0.5, 0.5, 0)", "valence_spin_splitting_meV": 0, "valence_spin_splitting_coefficient_α_eV_Å": 0, "conduction_spin_splitting_meV": 0, "conduction_spin_splitting_coefficient_α_eV_Å": 0}, "structure": {"cell": {"a": 3.738, "b": 7.371, "c": 8.069, "alpha": 87.48, "beta": 84.72, "gamma": 82.84}, "sites": [["C", "2i", 0.0163, 0.4379, 0.4329], ["C", "2i", 0.0196, 0.6825, 0.8259], ["C", "2i", 0.0931, 0.5294, 0.7263], ["C", "2i", 0.1467, 0.1668, 0.2577], ["C", "2i", 0.2598, 0.9917, 0.1977], ["H", "2i", 0.0872, 0.6875, 0.9529], ["H", "2i", 0.2264, 0.3985, 0.7681], ["N", "2i", 0.3566, 0.8453, 0.1517], ["S", "2i", 0.2099, 0.2149, 0.4598]], "relaxed_in": "r²SCAN+rVV10", "starting_structure": "a measured one from the Crystallography Open Database"}, "ground_state": {"method": "r²SCAN+rVV10", "program": "dft", "energy_above_hull_meV_per_atom": 333, "magnetic_order": "none"}, "notes_on_the_results": {"notes": ["Without the coupling, neither edge is a threefold level that lies clear of the other bands, so no split-off energy is given.", "The remaining notes are on the crystal's structure and ground state.", "In our tests on crystals of molecules, so narrow a gap in r²SCAN+rVV10 was typically 25 to 40% narrower than HSE06's, which may itself be too narrow."]}, "run_times": {"this_property": ["r²SCAN single point (18 atoms, 48 k-points): 8 s on 4 vCPUs (AMD EPYC).", "r²SCAN single point (18 atoms, 192 k-points): 11 s on 16 vCPUs (AMD EPYC).", "r²SCAN single point with band energies, 2 runs (18 atoms, 48 k-points): 5 s (bands at 29 k-points) and 8 s (bands at 152 k-points) on 16 vCPUs (AMD EPYC).", "r²SCAN+SOC single point with band energies (18 atoms, 48 k-points, with a search for the band edges over many further k-points): 9 s on 16 vCPUs (AMD EPYC).", "Together these used 9.3 vCPU-minutes."]}}